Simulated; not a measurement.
{"formula": "Cs3Ca2CdF9", "space_group": "P-3m1", "property": "band gap", "method": {"name": "HSE06, without phonons or spin–orbit coupling, but for the values that name the coupling", "program": "dft"}, "structure": {"cell": {"a": 6.367, "c": 7.8}, "sites": [["Cs", "1a", 0, 0, 0], ["Cs", "2d", "1/3", "2/3", 0.3362], ["Ca", "2d", "1/3", "2/3", 0.8336], ["Cd", "1b", 0, 0, 0.5], ["F", "3e", 0.5, 0, 0], ["F", "6i", 0.1661, 0.8339, 0.6661]], "relaxed_in": "r²SCAN", "starting_structure": "a calculated one from the Alexandria database"}, "values": {"band_gap_eV": 7.83, "gap_type": "indirect", "valence_top_at": "A", "conduction_bottom_at": "Γ", "least_direct_gap_eV": 7.93, "least_direct_gap_at": "Γ", "band_gap_with_spin_orbit_eV": 7.82}, "ground_state": {"method": "r²SCAN", "program": "dft", "energy_above_hull_meV_per_atom": 0, "band_gap_eV": 6.51, "magnetic_order": "none"}, "notes_on_the_results": {"notes": ["The gap with spin–orbit coupling is HSE06's, less the 0.01 eV that the coupling takes from the gap in r²SCAN on this structure."], "on_the_method": {"known_error": "In our tests on 19 halides to which it gave over 6 eV, HSE06 was 2 eV narrower than the measured gap on average."}}, "run_times": {"this_property": ["HSE06 single point with band energies (15 atoms, 18 k-points, bands at 2 k-points): 12 s on 16 vCPUs (AMD EPYC).", "r²SCAN+SOC single point with band energies (15 atoms, 36 k-points, with a search for the band edges over many further k-points): 8 s on 16 vCPUs (AMD EPYC).", "Together these used 5.3 vCPU-minutes.", "Of these, the runs added for a study of the band edges with spin–orbit coupling (methods run: r²SCAN+SOC) used 2.1 vCPU-minutes.", "A calculation may also rest on runs that weren't added for it."]}}